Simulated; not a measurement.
{"formula": "Rb2PbCoO4", "space_group": "I-4", "property": "orbital make-up of the electronic states", "method": {"name": "r²SCAN+U (U = 2.3 eV on Co), with Löwdin's projections of the states", "program": "our DFT code", "known_error": "In our tests on eleven compounds of Cr to Ni, VASP's U, which acts on other orbitals than our DFT code's, gave the d states 1 to 9 points more of the valence edge, in one made the lowest empty state another band's, and moved the d states' centre up by up to 0.4 eV and the anion's p down by up to 0.6 in the five where those were compared, while another choice of orbitals often changes a share by 10 to 60% of itself."}, "notes": ["Our DFT code projects the states on free atoms' orbitals, made orthogonal by Löwdin's method, and our own script averages over energy, so counts and shares are approximate.", "A shell's centre is the mean energy of the middle 80% of its filled states, over all its element's atoms, and its marks are the means around their 10% and 90% points. Its count includes its share of the bonds, so a formally empty shell has one too.", "What a shell has below the lowest energy that is counted, as in the 2s bands of N, O and F, is left out, so its count can be short.", "Energies are from the valence-band top, and states are counted down to −12 eV, or −17 for Rb 4p and Pb 6s. A shell may have gaps between its marks, so its centre is a mean and needn't be a level. Weight in a distant band can pull a mark far out, and the centre too.", "The U lowers the filled states of the shell that it acts on and raises the empty ones, so these figures depend on its size.", "The shares of the highest filled and the lowest empty state are means over any states that are degenerate with them. Those within 0.3 eV can differ, since a flatter band nearby can outweigh that state.", "These states are calculated without spin–orbit coupling, which would split Pb 6p and Rb 4p.", "The remaining notes are on the crystal's structure and ground state.", "In our tests on oxides, the gap in r²SCAN with a U missed measured ones by 0.5 eV on average, and was about as often too wide as too narrow.", "r²SCAN+U can choose the wrong magnetic order, or give one to a crystal that really has none."], "caution": "Some of these results are doubtful; see the notes after them.", "structure": {"cell": {"a": 6.192, "c": 7.636}, "sites": [["Rb", "2a", 0, 0, 0], ["Rb", "2c", 0, 0.5, 0.25], ["Pb", "2b", 0, 0, 0.5], ["Co", "2d", 0, 0.5, 0.75], ["O", "8g", 0.143, 0.2525, 0.6414]], "relaxed_in": "r²SCAN+U (U = 2.3 eV on Co)", "starting_structure": "a calculated one from the Alexandria database"}, "values": {"filled_shells": {"Rb 4p": {"electrons_per_atom": 6.0, "centre_eV": -10.43, "lower_mark_eV": -10.8, "upper_mark_eV": -10.1}, "Pb 6s": {"electrons_per_atom": 1.0, "centre_eV": -7.52, "lower_mark_eV": -7.8, "upper_mark_eV": -4.2}, "Pb 6p": {"electrons_per_atom": 1.0, "centre_eV": -3.62, "lower_mark_eV": -5.8, "upper_mark_eV": -1.7}, "Co 3d": {"electrons_per_atom": 7.1, "centre_eV": -2.85, "lower_mark_eV": -5.0, "upper_mark_eV": -0.4}, "O 2p": {"electrons_per_atom": 5.1, "centre_eV": -2.55, "lower_mark_eV": -5.0, "upper_mark_eV": -1.0}}, "shares_within_0.3_eV_of_the_valence_band_top_percent": {"Co 3d": 62, "O 2p": 32, "Pb 6p": 1, "Pb 6s": 1, "the rest": 3}, "shares_within_0.3_eV_of_the_conduction_band_bottom_percent": {"O 2p": 43, "Pb 6s": 14, "Co 3d": 2, "the rest": 42}, "shares_of_the_highest_filled_state_percent": {"Co 3d": 70, "O 2p": 26, "Pb 6p": 2, "the rest": 2}, "shares_of_the_lowest_empty_state_percent": {"O 2p": 39, "Pb 6s": 13, "the rest": 48}, "other_spins_edge_below_the_valence_band_top_eV": 0.05, "other_spins_edge_above_the_conduction_band_bottom_eV": 0.16, "top_and_bottom_have_opposite_spins": true}, "ground_state": {"method": "r²SCAN+U", "program": "our DFT code", "energy_above_hull_meV_per_atom": 47, "magnetic_order": "ferromagnetic"}, "notes_on_the_results": {"notes": ["The highest energy at which Rb 4p holds most of the states is −10.05 eV, and the next band begins 2.05 eV above that.", "The rest of the states lies in shells that aren't named, such as most elements' outer s, or in no orbital, as between the atoms. At the conduction-band bottom it is so large that the named shells are a poor description. Most metals' empty p shells aren't projected on, so their neighbours' counts and shares take in part of that weight.", "The remaining notes are on the crystal's structure and ground state.", "The electrons with a U may settle in several states, and this is the lowest that a search found in this cell."]}, "run_times": {"this_property": ["Our DFT code, r²SCAN+U single point with density of states (8 atoms, 7×7×7 k-mesh, 13×13×13 k-mesh for the density of states, spin-polarised): 49 s on 16 vCPUs (Intel Xeon)."]}}